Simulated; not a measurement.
{"formula": "K2HfWO6", "space_group": "Fm-3m", "property": "refractive index and optical absorption", "method": {"name": "r²SCAN by independent particles, moved to HSE06's gap, without excitons, local fields, phonons or spin–orbit coupling", "program": "dft", "known_error": "In our tests on 54 crystals with direct gaps over 1.2 eV, it missed the refractive index measured below the gap by 3% on average, while Abbe numbers were about a quarter too high, and absorption near the edge was often only half the measured."}, "notes": ["If p, d or f levels of W form a band edge, spin–orbit coupling mixes them, which can brighten a weak or forbidden transition, though not one that parity forbids.", "The onsets share the error of HSE06's gap. In our tests on 25 oxides of early transition metals to which it gave 2 to 4 eV, HSE06 missed the measured gap, mostly an edge of absorption, by 0.4 eV on average, and was usually too wide.", "The remaining notes are on the crystal's structure and ground state.", "The gap in r²SCAN is typically 20 to 30% too narrow, by our tests.", "With spin–orbit coupling a gap in r²SCAN is usually too narrow, so it needn't be nearer the real one than the gap without."], "caution": "Some of these results are doubtful; see the notes after them.", "values": {"refractive_index_at_long_wavelengths": 2.14, "electronic_permittivity": 4.56, "refractive_index_at_589_nm": 2.22, "abbe_number": 19, "onset_of_direct_absorption_at_1_per_μm_eV": 4.07, "onset_above_band_gap_eV": 0.64, "onset_of_direct_absorption_at_10_per_μm_eV": 4.22, "direct_absorption_at_589_nm_per_μm": 0, "efficiency_of_an_ideal_solar_cell_0.5_μm_thick_by_direct_absorption_percent": 0.1}, "structure": {"cell": {"a": 8.026}, "sites": [["K", "8c", 0.25, 0.25, 0.25], ["Hf", "4a", 0, 0, 0], ["W", "4b", 0.5, 0.5, 0.5], ["O", "24e", 0.2601, 0, 0]], "relaxed_in": "r²SCAN", "starting_structure": "a calculated one from the Alexandria database"}, "ground_state": {"method": "r²SCAN", "program": "dft", "energy_above_hull_meV_per_atom": 12, "magnetic_order": "none"}, "notes_on_the_results": {"notes": ["Every transition is moved up by 0.95 eV, which makes the least direct gap 3.43 eV, as in HSE06. That is also its band gap.", "The transition across r²SCAN's least direct gap, at Γ, is forbidden or nearly so: its Kane energy 2|p|²/m is under 0.01 eV. The first transition at that point whose mean Kane energy is 1 eV or more lies 0.64 eV higher.", "Direct absorption that is under 1 per μm, but can still matter in a thick piece, begins at the least direct gap of 3.43 eV.", "Up to 10 eV, the mean ε₂, smoothed by 0.1 eV, has peaks of 8.1 at 5.7 eV and 4.7 at 7.9 eV.", "Spin–orbit coupling, which is left out, narrows the least direct gap by 0.14 eV, and may move the onsets by as much."]}, "run_times": {"this_property": ["HSE06 single point (10 atoms, 4×4×4 k-mesh): 6 s on 16 vCPUs (AMD EPYC).", "r²SCAN single point with independent-particle optics (10 atoms, 5×5×5 k-mesh, 87 bands, k·p interpolation between the k-points): 34 s on 4 vCPUs (Intel Xeon).", "r²SCAN single point with independent-particle optics (10 atoms, 5×5×5 k-mesh, 1 k-point for the optics, 25 empty bands): 10 s on 4 vCPUs (Intel Xeon).", "Together these used 4.5 vCPU-minutes."]}}